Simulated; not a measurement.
{"formula": "RbGeI3", "space_group": "P2_12_12_1", "property": "dielectric response", "method": {"name": "r²SCAN perturbation theory for the field, and r²SCAN+rVV10 finite displacements for the vibrations, at 0 K", "program": "dft", "known_error": "In our tests against measurements, in r²SCAN, electronic permittivities of main-group and closed-shell compounds were typically 4% too high (65 crystals), and static ones from 20 to 40 were 16% off (20, mostly measured at room temperature)."}, "notes": ["The indices and the reflectance, at normal incidence, hold well below the gap and above the vibrations, and the polarisability is by Clausius and Mossotti's relation. A single permittivity is a mean over directions, and the single index and the reflectance follow from the mean electronic permittivity. The principal indices are listed lowest first, and the birefringence is their spread.", "Tensors have x along a and y in the plane of a and b, and a Born tensor is that of the atom at its site's listed position, with a row for each direction of the field. An element's sites are numbered in the structure's order.", "The listed frequencies are harmonic, at Γ and transverse, with each degenerate set given once. Stability away from Γ wasn't calculated.", "The static permittivity is for a cell that keeps its shape, so it leaves out any part from a piezoelectric strain.", "The values leave out spin–orbit coupling.", "The remaining notes are on the crystal's structure and ground state.", "The gap of a halide in r²SCAN+rVV10 is typically 25 to 35% too narrow, by our tests.", "With spin–orbit coupling a gap in r²SCAN+rVV10 is usually too narrow, so it needn't be nearer the real one than the gap without."], "caution": "The crystal's structure or ground state is in some doubt; see the notes after the results.", "structure": {"cell": {"a": 4.482, "b": 10.151, "c": 16.785}, "sites": [["Rb", "4a", 0.0046, 0.1717, 0.3295], ["Ge", "4a", 0.0304, 0.4088, 0.9383], ["I", "4a", 0.0081, 0.7751, 0.3874], ["I", "4a", 0.0068, 0.5412, 0.7899], ["I", "4a", 0.0119, 0.417, 0.5014]], "relaxed_in": "r²SCAN+rVV10", "starting_structure": "a calculated one from the Materials Project"}, "values": {"static_permittivity": 24.1, "electronic_permittivity": 5.2, "ionic_permittivity": 18.9, "refractive_index": 2.28, "principal_refractive_indices": [2.186, 2.223, 2.423], "birefringence": 0.237, "reflectance_below_the_gap": 0.152, "electronic_polarisability_Å3_per_formula_unit": 26.6, "static_permittivity_tensor": [[51.1, 0, 0], [0, 11.0, 0], [0, 0, 10.3]], "electronic_permittivity_tensor": [[5.87, 0, 0], [0, 4.94, 0], [0, 0, 4.78]], "born_charges_e": [{"site": "Rb", "mean": 1.35, "tensor": [[1.07, -0.04, 0.04], [0, 1.46, -0.14], [0.01, 0.17, 1.53]]}, {"site": "Ge", "mean": 3.43, "tensor": [[4.7, -0.02, -0.01], [-0.01, 2.79, -0.57], [0.11, -0.55, 2.8]]}, {"site": "I1", "mean": -1.79, "tensor": [[-2.38, 0.31, -0.02], [0.2, -1.6, -0.11], [0.05, -0.13, -1.4]]}, {"site": "I2", "mean": -1.3, "tensor": [[-0.68, 0.04, -0.04], [0.02, -1.25, 0.8], [-0.05, 0.69, -1.97]]}, {"site": "I3", "mean": -1.69, "tensor": [[-2.7, -0.21, 0.17], [-0.14, -1.4, 0.58], [0.1, 0.47, -0.96]]}], "infrared_active_frequencies_cm-1": [24, 31, 34, 35, 37, 40, 42, 44, 44, 46, 48, 50, 52, 54, 57, 59, 60, 62, 64, 67, 71, 72, 73, 74, 75, 78, 79, 80, 82, 84, 84, 85, 90, 99, 101, 103, 131, 136, 140, 151, 163, 170], "permittivity_that_each_adds": [0.12, 0.01, 0.46, 0.41, 0.0, 0.38, 0.14, 11.2, 0.08, 0.85, 0.06, 1.0, 0.0, 0.01, 0.04, 0.04, 0.03, 0.0, 0.2, 0.13, 0.14, 0.0, 0.38, 0.02, 0.55, 0.41, 0.18, 0.16, 0.03, 0.03, 0.14, 0.01, 0.06, 0.06, 0.0, 0.27, 0.7, 0.41, 0.0, 0.2, 0.0, 0.0], "other_optical_frequencies_cm-1": [25, 27, 37, 40, 48, 58, 60, 61, 67, 77, 81, 84, 101, 136, 153], "highest_polar_longitudinal_frequency_cm-1": 172}, "ground_state": {"method": "r²SCAN+rVV10", "program": "dft", "energy_above_hull_meV_per_atom": 0, "magnetic_order": "none"}, "notes_on_the_results": {"notes": ["Of the 18.9 that the ions add to the mean permittivity, 11.2 comes from the vibration at 44 cm⁻¹ (kinetic energy 53% I and 37% Ge). The lowest vibration that adds 0.1 or more is at 24 cm⁻¹ (79% I and 18% Ge), and adds 0.12. The polar vibrations' mean frequency, weighted by what each adds and taken over inverse squares, is 47 cm⁻¹.", "The lowest optical vibration's kinetic energy is 79% I and 18% Ge, and the highest one's 75% Ge and 24% I.", "The remaining notes are on the crystal's structure and ground state.", "The ground state's band edges weren't searched for again with spin–orbit coupling, so its gap with that may be too wide."]}, "run_times": {"this_property": ["r²SCAN+rVV10 finite-difference Γ-point phonons with their ground state (20 atoms, 20 k-points): 6.3 min on 16 vCPUs (Intel Xeon).", "r²SCAN DFPT permittivity and Born charges with their ground state (20 atoms, 20 k-points, further k-points of its own for the field's response): 98 s on 16 vCPUs (Intel Xeon).", "Together these used 2.1 vCPU-hours."]}}